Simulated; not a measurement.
{"formula": "NaTlSr2Br6", "space_group": "R3", "property": "electric field gradients and quadrupole couplings", "method": {"name": "r²SCAN+rVV10", "program": "dft", "known_error": "In our tests on 74 crystals, 83 quadrupole couplings of various elements lay typically 10% from the measured ones, and within 25% four times in five, though small ones can be far off."}, "notes": ["The gradients are for atoms at rest. Vzz is the tensor's principal value of largest size. A coupling is the size of eQVzz/h, for the isotope's tabulated quadrupole moment Q (Stone, IAEA, INDC(NDS)-0833, 2021). A site's number counts its element's sites in the structure's order.", "Spin–orbit coupling is left out, which can move the gradients at and beside Tl. In our tests it moved some heavy elements' by next to nothing, and Bi's in Bi₂Se₃ by over half.", "We haven't compared a gradient at Tl with measurement, so the known error doesn't cover it.", "The remaining notes are on the crystal's structure and ground state.", "Without spin–orbit coupling, the gap in r²SCAN+rVV10 of a halide of Tl or Pb is typically about 10% too narrow.", "With spin–orbit coupling a gap in r²SCAN+rVV10 is usually too narrow, so it needn't be nearer the real one than the gap without."], "caution": "Some of these results are doubtful; see the notes after them.", "structure": {"cell": {"a": 7.783, "c": 20.471}, "sites": [["Na", "3a", 0, 0, 0], ["Tl", "3a", 0, 0, 0.4863], ["Sr", "3a", 0, 0, 0.2001], ["Sr", "3a", 0, 0, 0.691], ["Br", "9b", 0.0164, 0.3529, 0.2681], ["Br", "9b", 0.0657, 0.7061, 0.7657]], "relaxed_in": "r²SCAN+rVV10", "starting_structure": "a calculated one from the Alexandria database"}, "values": {"sites": {"Na": {"Vzz_1e21_V_per_m2": 0.088, "asymmetry": 0.0, "isotope": "23Na", "quadrupole_coupling_size_MHz": 0.221, "highest_NQR_line_MHz": 0.111}, "Tl": {"Vzz_1e21_V_per_m2": 5.45, "asymmetry": 0.0}, "Sr1": {"Vzz_1e21_V_per_m2": 0.51, "asymmetry": 0.0, "isotope": "87Sr", "quadrupole_coupling_size_MHz": 3.73, "highest_NQR_line_MHz": 0.622}, "Sr2": {"Vzz_1e21_V_per_m2": 0.9, "asymmetry": 0.0, "isotope": "87Sr", "quadrupole_coupling_size_MHz": 6.67, "highest_NQR_line_MHz": 1.11}, "Br1": {"Vzz_1e21_V_per_m2": -4.98, "asymmetry": 0.46, "Vzz_axis": "at 81° to its shortest bond (to Na)", "isotope": "79Br", "quadrupole_coupling_size_MHz": 37.2, "highest_NQR_line_MHz": 19.2}, "Br2": {"Vzz_1e21_V_per_m2": -5.18, "asymmetry": 0.93, "Vzz_axis": "at 76° to its shortest bond (to Sr)", "isotope": "79Br", "quadrupole_coupling_size_MHz": 38.6, "highest_NQR_line_MHz": 21.9}}}, "ground_state": {"method": "r²SCAN+rVV10", "program": "dft", "energy_above_hull_meV_per_atom": 68, "magnetic_order": "none"}, "notes_on_the_results": {"notes": ["By Löwdin's projections, Br1's p orbital along the axis of Vzz holds 1.86 electrons, and the two across it 1.82 each on average; Br2's p orbital along the axis of Vzz holds 1.87 electrons, and the two across it 1.80 each on average. These counts move charge from anions to cations, so they compare only between sites with like neighbours, and to about 0.03 electron. In our tests an imbalance of under 0.2 electron followed the gradient poorly.", "Where the asymmetry is near 1, Vzz's sign and axis say little."]}, "run_times": {"this_property": ["r²SCAN+rVV10 single point with electric field gradients (10 atoms, 5×5×5 k-mesh): 52 s on 4 vCPUs (Intel Xeon).", "r²SCAN+rVV10 single point (10 atoms, 5×5×5 k-mesh): 57 s on 4 vCPUs (Intel Xeon).", "Together these used 7.3 vCPU-minutes."]}}